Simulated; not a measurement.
{"formula": "Zr6Ru5Pd", "space_group": "Immm", "property": "Mössbauer parameters", "of": {"nucleus": "99Ru"}, "method": {"name": "r²SCAN", "program": "dft", "known_error": "In our tests its isomer shifts missed 11 measured ones by 0.06 mm/s on average, of a range of 1.9."}, "notes": ["The parameters are for atoms at rest. Velocities are for the γ ray of 89.4 keV. The coupling is eQVzz, for the excited level's tabulated quadrupole moment Q of +231 mb (Stone, IAEA, INDC(NDS)-0833, 2021). A site's number counts its element's sites in the structure's order.", "The isomer shift is against Ru metal, from the density at the nucleus by a straight line that is fitted to the measured shifts of 11 sites. Four of those are complex ions, which we calculated in salts of our own choice. We haven't compared this nucleus's calculated couplings with measured ones."], "caution": "Some of these results are doubtful; see the notes after them.", "values": {"sites": {"Ru1": {"isomer_shift_mm_per_s": 0.03, "quadrupole_coupling_mm_per_s": 0.22, "Vzz_1e21_V_per_m2": 2.78, "asymmetry": 0.32, "Vzz_axis": "along b"}, "Ru2": {"isomer_shift_mm_per_s": -0.06, "quadrupole_coupling_mm_per_s": -0.02}, "Ru3": {"isomer_shift_mm_per_s": 0.02, "quadrupole_coupling_mm_per_s": -0.1, "Vzz_1e21_V_per_m2": -1.24, "asymmetry": 0.26, "Vzz_axis": "along b"}}, "mean_isomer_shift_mm_per_s": -0.01}, "structure": {"cell": {"a": 4.633, "b": 6.529, "c": 13.889}, "sites": [["Zr", "4g", 0, 0.2454, 0], ["Zr", "8l", 0, 0.2517, 0.3315], ["Ru", "2b", 0, 0.5, 0.5], ["Ru", "4i", 0, 0, 0.1663], ["Ru", "4j", 0.5, 0, 0.333], ["Pd", "2c", 0.5, 0.5, 0]], "relaxed_in": "r²SCAN", "starting_structure": "a calculated one from the Alexandria database"}, "ground_state": {"method": "r²SCAN", "program": "dft", "energy_above_hull_meV_per_atom": 39, "magnetic_order": "none"}, "notes_on_the_results": {"notes": ["At Ru2, a coarser mesh of k-points changes the quadrupole coupling by 0.01 mm/s.", "So its gradient, in 10²¹ V/m², isn't given as a value: Vzz = −0.32 along a and η = 0.97.", "At Ru3, a coarser mesh of k-points changes the quadrupole coupling by 0.01 mm/s.", "By Löwdin's projections, Ru1's d orbitals hold 7.46 electrons, and dxy + dx²−y² − (dxz + dyz)/2 − dz² is −0.03, with z along the axis of Vzz; Ru2's d orbitals hold 7.44 electrons, and dxy + dx²−y² − (dxz + dyz)/2 − dz² is −0.02, with z along the axis of Vzz; Ru3's d orbitals hold 7.45 electrons, and dxy + dx²−y² − (dxz + dyz)/2 − dz² is +0.03, with z along the axis of Vzz. These counts move charge from anions to cations, so they compare only between sites with like neighbours, and to about 0.03 electron. A positive imbalance makes Vzz more positive, but uneven p orbitals, which aren't counted, often outweigh it."]}, "run_times": {"this_property": ["r²SCAN single point with electric field gradients, 2 runs (12 atoms): 11 s (432 k-points) and 14 s (960 k-points) on 16 vCPUs (AMD EPYC).", "r²SCAN single point (12 atoms, 432 k-points): 13 s on 16 vCPUs (AMD EPYC).", "Together these used 10 vCPU-minutes."]}}